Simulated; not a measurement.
{"formula": "Zr8FeRh3", "space_group": "C222", "property": "relaxed structure and formation energy", "method": {"name": "r²SCAN", "program": "dft", "known_error": "On magnetic metals in our tests, it missed measured formation enthalpies by 0.08 eV per atom and volumes by 2% on average. Its competing phases and elements may have used any of our builds. Put on one zero, their energies agreed within 0.13 meV per atom in nine of ten, but about one magnetic run in fifty ended in another state."}, "notes": ["A learned potential took the relaxation's first steps, and DFT finished it. No distortion of lower symmetry was looked for, except any that an order of spins or orbitals brings, so the crystal may be unstable against one.", "The hull is built from a list of measured and predicted phases of these elements, in the same method. Most of those were relaxed by a learned potential and then loosely by DFT, which in a few left the potential's cell as it was.", "In our tests the cohesive energies of 22 transition metals missed by 0.4 eV per atom on average, and a compound carries its elements' errors in proportion.", "The states at the Fermi level are averaged over about 0.1 eV.", "A label such as Zr1 counts that element's sites, in the structure's order.", "The formation energy is relative to ω-Zr (lower in r²SCAN than its usual form), ferromagnetic bcc Fe and fcc Rh.", "Our list of phases has no other structure of this formula, so none was compared.", "r²SCAN puts the magnetic metals Cr, Fe and Co too low in energy beside many of their compounds, so one that has been made can seem unstable, most of all where that element is among its competing phases. In our tests, the formation energies of CoSb, Co₂P, Zr₂Co, HfCo₂, FeGe, FeSi and Cr₃Si lay about 0.1 to 0.2 eV per atom above measured ones, but those of Pt's alloys with Cr or Fe (CrPt₃, FePt, FePt₃ and Fe₃Pt) lay about as far below.", "r²SCAN can give a metal moments that are too large, or that the real one lacks, and can choose the wrong order."], "caution": "Some of these results are doubtful; see the notes after them.", "values": {"formation_energy_eV_per_atom": -0.431, "energy_above_hull_meV_per_atom": 37, "cohesive_energy_eV_per_atom": 5.97, "band_gap_eV": 0.0, "states_at_fermi_level_per_eV_per_atom": 1.17, "unenhanced_sommerfeld_coefficient_mJ_per_K2_per_mol_of_atoms": 2.76, "density_g_per_cm3": 7.69, "volume_Å3_per_atom": 19.69, "magnetic_order": "ferromagnetic", "kind_of_order_is_decided_in_this_method": false, "net_moment_μB_per_formula_unit": 2.33, "dimensions_of_bonding": 3, "is_polar": false, "nearest_neighbours_Å": {"Fe–Rh": 2.77, "Rh–Rh": 2.77, "Zr–Rh": 2.79, "Zr–Fe": 2.8}, "neighbours": {"Zr1": "2 Fe at 2.80 Å, 2 Rh at 2.80 Å and 11 Zr at 3.05 to 3.52 Å", "Zr2": "4 Rh at 2.79 Å and 11 Zr at 3.05 to 3.53 Å", "Zr3": "1 Fe at 2.80 Å, 3 Rh (2 at 2.81 and 1 at 2.82 Å) and 11 Zr at 3.07 to 3.53 Å", "Fe": "2 Rh at 2.77 Å and 8 Zr at 2.80 Å", "Rh1": "2 Fe at 2.77 Å and 8 Zr (4 at 2.80 and 4 at 2.81 Å)", "Rh2 and Rh3": "2 Rh at 2.77 Å and 8 Zr at 2.79 to 2.82 Å"}, "lowest_mixture_of_other_formulas": [{"formula": "Zr7Rh3", "space_group": "P6_3mc", "share_of_atoms": 0.833, "formation_energy_eV_per_atom": -0.532, "structure_is_from": "Alexandria"}, {"formula": "ZrFe2", "space_group": "Fd-3m", "share_of_atoms": 0.125, "formation_energy_eV_per_atom": -0.199, "structure_is_from": "the Materials Project"}, {"formula": "Zr", "share_of_atoms": 0.042}], "energy_above_that_mixture_meV_per_atom": 37}, "structure": {"cell": {"a": 5.547, "b": 9.161, "c": 9.299}, "sites": [["Zr", "4k", 0.25, 0.25, 0.0867], ["Zr", "4k", 0.25, 0.25, 0.4147], ["Zr", "8l", 0.249, 0.0826, 0.7507], ["Fe", "2a", 0, 0, 0], ["Rh", "2b", 0, 0.5, 0], ["Rh", "2c", 0.5, 0, 0.5], ["Rh", "2d", 0, 0, 0.5]], "relaxed_in": "r²SCAN", "before_relaxation": {"source": "a calculated one, made by putting other elements into a structure from the Materials Project or the Crystallography Open Database and relaxing it with the learned potential PET-OMat", "space_group": "C222", "cell": {"a": 5.684, "b": 9.139, "c": 9.143}, "sites": [["Zr", "4k", 0.25, 0.25, 0.0779], ["Zr", "4k", 0.25, 0.25, 0.42], ["Zr", "8l", 0.2425, 0.0786, 0.7576], ["Fe", "2a", 0, 0, 0], ["Rh", "2b", 0, 0.5, 0], ["Rh", "2c", 0.5, 0, 0.5], ["Rh", "2d", 0, 0, 0.5]]}}, "notes_on_the_results": {"notes": ["The magnetic order is undecided, since the lowest states are too close to rank with confidence."]}, "run_times": {"relaxation_and_ground_state": ["The learned potential PET-OMat, first guess at the structure, which DFT may not use (12 atoms): 14 s on 4 vCPUs (AMD EPYC).", "r²SCAN single point, 2 runs (12 atoms): 27 s (180 k-points, light settings) and 33 s (48 k-points, spin-polarised) on 4 vCPUs (AMD EPYC).", "r²SCAN single point, 14 runs (spin-polarised): from 19 s (12 atoms, 180 k-points, light settings) to 4.0 min (48 atoms, 96 k-points) on 16 vCPUs (AMD EPYC), summing to 16 min.", "r²SCAN relaxation, 5 runs: from 24 s (12 atoms, 180 k-points, 7 steps) to 6.7 min (48 atoms, 40 k-points, spin-polarised, 7 steps) on 16 vCPUs (AMD EPYC), summing to 19 min.", "r²SCAN single point with band energies (12 atoms, 384 k-points, bands at 154 k-points, spin-polarised): 64 s on 16 vCPUs (AMD EPYC).", "Together these used 9.9 vCPU-hours."]}}